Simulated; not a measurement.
{"step": "ZrCl4* → ZrCl3* + Cl*", "face": "D0₂₃-ZrAl₃(110)", "about": "Part of a network of reactions for the thermal atomic layer deposition of ZrAl3 on itself. The slab was cut from the crystal at rev-vdW-DF2's lattice (a = 4.007, c = 17.296 Å), and is 8.6 Å thick, with its lowest 57% of atoms held and Al outermost. In rev-vdW-DF2 it had the lowest surface energy of 26 endings of 5 low-index faces that aren't polar, each in its smallest cell, at chemical potentials midway between those of the film's equilibria with its two neighbouring solids. In rev-vdW-DF2's tests of this slab with Cl, CO and an adatom, a finer k-mesh than the energies' moved an energy of adsorption by up to 0.03 eV (1.9%), a wider cell (where the site was the same) by 0.01 eV (0.7%), and more held layers by 0.05 eV (3.6%), where the percentages are of those energies' mean size. The film is taken to be this form of the crystal, though it may grow in another, or be amorphous.", "method": "Plane-wave PAW DFT in our DFT code. rev-vdW-DF2 made the structures and vibrations, from starts that learned potentials proposed, and r²SCAN+rVV10, optB88-vdW and RPBE are single points on those structures. optB88-vdW is close kin to rev-vdW-DF2, so their agreement shows little, and RPBE has no dispersion, so it binds large fragments too weakly. A star marks what is adsorbed. Each fragment is alone in its cell on a clean face, where a film that grows is crowded and rough. Energies are electronic, with no zero-point energy unless they say so. The slab is Al66Zr18, with its lowest 48 atoms held, in a cell of 1.47 nm² by 25 Å, with a dipole correction. Its k-mesh is 2×2 shifted for structures and 3×3 shifted for energies, which are extrapolated from a Gaussian smearing of 0.2 eV. Each energy had a search for lower electronic states. rev-vdW-DF2's also tested for a magnet, and the other methods have spin only where it found one. Wavenumbers are with the slab held still, so by the reduced mass the stretch of a bond to one of its atoms is too low, by up to about half where that atom is much the lighter. Reactants and products are each at their lowest found, and apart, from runs that aren't among those timed here. For a metal complex that any cycle doses, a whole silane, H2, O2, O3 and N2O, that is only among the forms in which it lands from the gas. Free molecules and solids were relaxed in rev-vdW-DF2 too, in cells and meshes of their own, and each method has one cutoff for them and the slab. Atoms count as bonded within 1.22 times the sum of their covalent radii plus 0.1 Å, and hollows of different stacking aren't told apart.", "search": "The learned potential PET-MAD began 18 scans and 40 guesses with the bonds half made, and refined the lowest, which it also tried at 24 other places. Another learned potential climbed from 32 copies of the lowest tops. DFT tried 4 of the lowest paths, and a lower one may exist. Moves between sites and conformers are taken to be faster than the step. One calculator jumped between all these structures, which is the likely cause of any warning on its trajectory's energy.", "known_errors": ["Against 15 barriers of small molecules on Ru, Rh, Ir and NiAl, derived from measurements (three are those of functionals that match molecular beams, one of them RPBE), the mean absolute error was 0.41 eV (46% of the mean size) in rev-vdW-DF2, 0.50 (55%) in r²SCAN+rVV10, 0.35 (39%) in optB88-vdW and 0.16 (18%) in RPBE. On average rev-vdW-DF2 put the 7 from the gas 0.56 eV (77%) too low, the 5 splittings on the surface 0.29 eV (31%) too low and the 3 recombinations 0.28 eV (22%) too high. In rev-vdW-DF2, 29 differences between them of over 0.2 eV (0.87 on average) were 58% off, and 86% had the right sign. So rev-vdW-DF2 missed our pass mark (0.2 eV and 25%, with differences under 50% off and 85% right in sign). RPBE met it. Trends between faces are barely tested. No measured case had a halogen, a precursor or a large ligand, or was on Mo or a silicide.", "In all 26 whole reactions that were checked against tabulated enthalpies (of metal halides, carbonyls and RuO₄), all four methods put the way from the gaseous precursor to the film too far uphill, by a mean 1.6 to 1.9 eV a molecule (47% to 57% of the mean size). Their spread doesn't show this error, and how it's shared among the steps is unknown.", "A random 162 steps were searched again on PET-MAD alone, about three times as hard and from another seed. In rev-vdW-DF2 its top was over 0.1 eV lower (about 14% of a typical barrier) in 24, and that much higher in 11. Only 10 of the lower ones were converged saddles that lead to the products, and those were at most 0.5 eV lower.", "As a test of the program alone, VASP made r²SCAN+rVV10 single points on the same structures for 1099 steps of smaller fragments without spin. Its barriers differed from our DFT code's by a mean 0.004 eV (0.6% of their mean size), and by at most 0.03."], "outcome": "The top is a saddle that was converged on DFT's forces, with a negative curvature along its mode. DFT relaxations from its two sides gave the structures before and after it. Those could stop at 0.05 eV/Å, so either may be a shelf and no true minimum.", "top_above_the_reactants_eV": {"rev-vdW-DF2": 0.97, "r²SCAN+rVV10": 1.13, "optB88-vdW": 0.95, "RPBE": 0.81, "range": "0.32 eV, 33% of their mean size (0.18 eV without RPBE)"}, "top_above_the_free_molecule_eV": {"rev-vdW-DF2": -1.46, "r²SCAN+rVV10": -1.47, "optB88-vdW": -1.48, "RPBE": -0.3, "range": "1.18 eV, 100% of their mean size (0.02 eV without RPBE)", "signs": "agree"}, "reaction_energy_eV": {"rev-vdW-DF2": 0.47, "r²SCAN+rVV10": 0.55, "optB88-vdW": 0.49, "RPBE": 0.35, "range": "0.20 eV, 43% of their mean size (0.08 eV without RPBE)", "signs": "agree"}, "rates": {"about": "By transition-state theory, at kT/h over the highest in free energy of the top and the two sides, with no tunnelling, diffusion or count of equivalent paths. Where two fragments meet, a constant is per site, and is to be multiplied by both coverages. The adsorbate's atoms vibrate harmonically on a rigid slab, with imaginary modes and those under 50 cm⁻¹ raised to that, which understates the entropy of what is loosely bound.", "°C": [200, 300, 400], "forward": {"rev-vdW-DF2_zero_point_change_to_the_top_eV": -0.02, "rev-vdW-DF2_prefactor_over_the_top_at_300_°C_per_s": "2.1e+13", "log10_rate_constant_per_s": {"rev-vdW-DF2": [3.2, 5.0, 6.2], "r²SCAN+rVV10": [1.5, 3.6, 5.1], "optB88-vdW": [3.4, 5.1, 6.4], "RPBE": [4.9, 6.4, 7.5], "range": [3.4, 2.8, 2.4], "range_without_RPBE": [1.9, 1.5, 1.3]}}, "backward": {"rev-vdW-DF2_zero_point_change_to_the_top_eV": -0.01, "rev-vdW-DF2_prefactor_over_the_top_at_300_°C_per_s": "4.9e+12", "log10_rate_constant_per_s": {"rev-vdW-DF2": [7.4, 8.4, 9.0], "r²SCAN+rVV10": [6.6, 7.7, 8.5], "optB88-vdW": [7.9, 8.7, 9.3], "RPBE": [7.9, 8.7, 9.3], "range": [1.3, 1.0, 0.8], "range_without_RPBE": [1.3, 1.0, 0.8]}}, "from_the_gas": {"about": "Of an ideal gas that is trapped at every collision, and then either leaves or takes this step, on 15 sites a nm².", "collisions_per_site_and_s_at_10_Pa": [5300.0, 4800.0, 4400.0], "log10_chance_per_collision": {"rev-vdW-DF2": [0.0, 0.0, 0.0], "r²SCAN+rVV10": [0.0, 0.0, 0.0], "optB88-vdW": [0.0, 0.0, 0.0], "RPBE": [-1.6, -2.0, -2.2], "range": [1.6, 2.0, 2.2], "range_without_RPBE": [0.0, 0.0, 0.0]}}}, "in_rev-vdW-DF2": {"apart": {"ZrCl4*": "Zr to 4 Al and 1 Zr; Cl to 1 Al (×4)", "ZrCl3*": "Zr to 4 Al and 1 Zr; Cl to 1 Al (×3)", "Cl*": "Cl to 2 Al"}, "along_the_path": {"before": {"eV_against_the_top_on_the_structures_mesh": -0.99, "parting_Zr1–Cl5_Å": 2.53, "bonded": "Zr to 4 Al and 1 Zr; Cl to 1 Al (×4)"}, "top": {"eV_against_the_top_on_the_structures_mesh": 0.0, "parting_Zr1–Cl5_Å": 5.7, "bonded": "Zr to 4 Al and 1 Zr; Cl to 1 Al (×3); Cl to 2 Al"}, "after": {"eV_against_the_top_on_the_structures_mesh": -0.01, "parting_Zr1–Cl5_Å": 5.97, "bonded": "Zr to 4 Al and 1 Zr; Cl to 1 Al (×3); Cl to 2 Al"}}, "at_the_top": {"bonds_to_the_slab_Å": {"Zr1–Zr(s)": [2.96], "Zr1–Al(s)": [3.04, 3.07, 3.08, 3.09], "Cl2–Al(s)": [2.43], "Cl3–Al(s)": [2.42], "Cl4–Al(s)": [2.61], "Cl5–Al(s)": [2.28, 2.75]}, "own_bonds_Å": {"Zr1–Cl2": 2.52, "Zr1–Cl3": 2.52, "Zr1–Cl4": 2.44}, "bader_charge_e": -1.68, "bader_charges_e": {"Zr1": 1.39, "Cl2": -0.75, "Cl3": -0.77, "Cl4": -0.71, "Cl5": -0.84}, "work_function_eV": {"clean": 4.21, "with_it": 4.58}, "d_band_centre_of_the_bonded_atoms_when_clean_eV": 1.24, "largest_move_of_a_slab_atom_Å": 0.16, "wavenumbers_cm-1": "42i 38 50 60 64 85 102 113 136 146 167 240 263 275 319", "structure_Å": "Zr1 0.00 0.00 1.49; Cl2 2.41 -0.08 2.24; Cl3 -0.23 2.34 2.40; Cl4 -0.33 -2.30 2.22; Cl5 -5.20 -2.25 2.14; Zr(s) -0.07 0.17 -1.47; Al(s) -0.64 2.64 0.03; Al(s) -2.60 0.65 0.06; Al(s) 2.58 -0.36 -0.17; Al(s) 0.45 -2.48 -0.26; Al(s) -4.56 -1.38 0.13; Al(s) -6.58 -3.39 0.06"}}, "run_times": ["a search for a fragment's poses with the learned potential PET-MAD (89 atoms): 1,298 s on 16 vCPUs (Intel Xeon).", "a search for a step's saddles with the learned potential PET-MAD (89 atoms): 1,027 s on 16 vCPUs (AMD EPYC).", "rev-vdW-DF2 search for a saddle and its ends in our DFT code, with the learned potential PET-MAD choosing the steps, 2 runs (89 atoms): 647 to 766 s each on 16 vCPUs (AMD EPYC).", "rev-vdW-DF2 relaxation of a slab in our DFT code (84 atoms): 34 s on 16 vCPUs (Intel Xeon).", "rev-vdW-DF2 single point on a slab in our DFT code, with a search for lower electronic states, 3 runs (84 to 89 atoms): 63 to 448 s each on 16 vCPUs (AMD EPYC, Intel Xeon).", "r²SCAN+rVV10 single point on a slab in our DFT code, with a search for lower electronic states, 2 runs (84 to 89 atoms): 99 to 202 s each on 16 vCPUs (AMD EPYC, Intel Xeon).", "optB88-vdW single point on a slab in our DFT code, with a search for lower electronic states, 2 runs (84 to 89 atoms): 39 to 56 s each on 16 vCPUs (AMD EPYC).", "RPBE single point on a slab in our DFT code, with a search for lower electronic states, 2 runs (84 to 89 atoms): 31 to 34 s each on 16 vCPUs (AMD EPYC).", "searches for saddles and their ends with a learned potential, and not DFT (89 atoms): 18 s on one shared H100.", "rev-vdW-DF2 force constants of an adsorbate by finite differences in our DFT code (89 atoms): 406 s on 16 vCPUs (AMD EPYC)."]}